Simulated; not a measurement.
{"formula": "K2Pu3O8(SeO3)2", "space_group": "P-1", "property": "effective masses", "method": {"name": "r²SCAN without spin–orbit coupling or phonons, as the bare bands' conductivity masses, averaged over each edge's carriers at 300 K", "program": "The DFT code and BoltzTraP2 26.3.1"}, "notes": ["A carrier's mass is the harmonic mean over directions.", "The distance to the next band is the least at one k-point, among the states within 0.1 eV of the edge.", "A density-of-states mass is that of one band with both spins which would hold as many carriers.", "The moments are held in their order, which a real crystal may have lost at 300 K. Another order, even of nearly the same energy, can halve or double a heavy mass.", "Values are capped at 50 mₑ. A heavier mass is only rough, and the interpolation's noise can make it far too light.", "In reality an actinide's 5f bands are much changed by spin–orbit coupling and by correlation, which are left out, so the figures for any edge that is made of them are only a rough guide.", "Coordinates of k are in the reciprocal axes of the conventional cell.", "The remaining notes are on the crystal's structure and ground state.", "A partly filled 5f shell has several states in r²SCAN, and a calculation can end in one that is up to 0.1 eV per atom above the lowest, with another gap and another ranking of the magnetic orders.", "r²SCAN puts the filled 5f levels of plutonium too high and the empty ones too low, so the real gap may be much wider than r²SCAN's, as it was by 1.5 to 2 eV in our tests of three dioxides.", "r²SCAN can choose the wrong magnetic order, or give one to a crystal that really has none."], "caution": "Some of these results are doubtful; see the notes after them.", "values": {"electron_mass_mₑ": "over 50", "electron_masses_by_direction_mₑ": {"at 8° from the normal to the bc plane": 36, "at 8° from [011]": "over 50", "at 11° from [01−1]": "over 50"}, "electron_density_of_states_mass_mₑ": 13, "effective_density_of_conduction_states_at_300_K_per_cm3": 1.1e+21, "conduction_bottom_at": "zone-boundary point k = (0.5, −0.5, 0.5)", "distance_to_the_next_conduction_band_of_its_spin_eV": 0.25, "distance_to_the_conduction_bottom_of_the_other_spin_eV": 0.45, "hole_mass_mₑ": 7.5, "hole_masses_by_direction_mₑ": {"at 6° from [111]": 3.2, "at 10° from [1−1−1]": 11, "at 11° from [01−1]": "over 50"}, "hole_density_of_states_mass_mₑ": 5.9, "effective_density_of_valence_states_at_300_K_per_cm3": 3.6e+20, "valence_top_at": "Γ", "distance_to_the_next_valence_band_of_its_spin_eV": 0.08, "distance_to_the_valence_top_of_the_other_spin_eV": 0.45}, "structure": {"cell": {"a": 6.958, "b": 6.826, "c": 8.19, "alpha": 105.57, "beta": 101.37, "gamma": 101.65}, "sites": [["K", "2i", 0.2847, 0.6308, 0.1644], ["Pu", "1a", 0, 0, 0], ["Pu", "2i", 0.406, 0.8158, 0.7732], ["Se", "2i", 0.1561, 0.3126, 0.4391], ["O", "2i", 0.0421, 0.7123, 0.7343], ["O", "2i", 0.0633, 0.2206, 0.9255], ["O", "2i", 0.2837, 0.5682, 0.4829], ["O", "2i", 0.3123, 0.9646, 0.0149], ["O", "2i", 0.2771, 0.174, 0.3088], ["O", "2i", 0.3788, 0.0234, 0.6881], ["O", "2i", 0.4279, 0.6017, 0.8528]], "relaxed_in": "r²SCAN", "starting_structure": "a guess, made by putting other elements into another crystal's structure, and relaxing or resizing it with learned potentials"}, "ground_state": {"method": "r²SCAN", "program": "dft", "energy_above_hull_meV_per_atom": 0, "magnetic_order": "ferromagnetic", "kind_of_order_is_decided_in_this_method": false}, "notes_on_the_results": {"notes": ["Electrons, whose edge lies at the zone-boundary point k = (0.5, −0.5, 0.5): 36.2 mₑ at 8° from the normal to the bc plane, 51 at 8° from [011] and 7500 at 11° from [01−1], with a harmonic mean of 63. Their density-of-states mass, that of one band with both spins which would hold as many carriers as all their valleys do, is 12.8 mₑ. At the edge's own wavevector, the next band of its spin lies 0.42 eV higher. Among the states within 0.1 eV of the edge, that vertical distance falls to about 0.25 eV. The other spin's edge lies about 0.45 eV higher.", "Holes, whose edge lies at Γ: 3.25 mₑ at 6° from [111], 10.9 at 10° from [1−1−1] and 5000 at 11° from [01−1], with a harmonic mean of 7.49. Their density-of-states mass, that of one band with both spins which would hold as many carriers as all their valleys do, is 5.87 mₑ. At the edge's own wavevector, the next band of its spin lies 0.23 eV lower. Among the states within 0.1 eV of the edge, that vertical distance falls to about 0.08 eV. The other spin's edge lies about 0.45 eV lower.", "HSE06 puts the conduction bottom at zone-boundary point k = (0.5, 0, 0), so the electrons' masses may differ from these.", "The gap of these bands, 1.06 eV, is well under HSE06's, 2.66, so their edges may be other states than the real ones, or have other shapes.", "The remaining notes are on the crystal's structure and ground state.", "The crystal's relaxation moved far from the starting structure.", "The ground state's moments on plutonium are the spins alone, without the orbital moments that spin–orbit coupling brings. The real moments on plutonium, and their order, may be quite different, or they may vanish.", "The magnetic order is undecided, since the lowest states are too close to rank with confidence.", "The gap depends on the order: in r²SCAN and on the same k-points, another state, with opposed spins and no net moment, has a gap that is 0.06 eV wider."], "on_the_method": {"known_error": "We have no test on magnets or on bands as narrow as its electrons' and holes', whose masses depend strongly on the functional, and whose real carriers often hop as small polarons."}}, "run_times": {"this_property": ["r²SCAN single point with band energies, 4 runs (21 atoms, 120 k-points, spin-polarised): from 2.1 min (bands at 299 k-points) to 6.9 min (bands at 320 k-points) on 16 vCPUs, summing to 15 min.", "BoltzTraP2, band interpolation and Boltzmann transport (21 atoms, 10 bands, 351 irreducible k-points): 4 s on 4 vCPUs (AMD EPYC).", "Together these used 4.0 vCPU-hours."]}}